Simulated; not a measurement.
{"formula": "EuSi6", "space_group": "Cmcm", "property": "surface energy and work function", "of": {"face": "(1 1 0)", "termination": "2 Si, with Eu at 0.66 Å beneath it as cut"}, "method": {"name": "r²SCAN on a slab", "program": "dft", "known_error": "In our r²SCAN tests on four faces of Fe and Ni, work functions were 0.25 to 1.0 eV too low, and Fe's mean surface energy matched measurement; other magnets' are untested."}, "notes": ["The slab was started in the crystal's magnetic order, and no other was tried at the face.", "The surface stress is rough: in our test on one face of a metal, it went from 0.8 to 1.9 N/m with the mesh and the thickness.", "The moments are sizes, for each element's outermost atoms, however deep those lie. Each is within a sphere whose radius is about 0.4 of its atom's shortest bond, so a change in that bond at the face changes the value by that alone.", "The cut breaks 24.7 Eu–Si (3.12 to 3.47 Å) and 9.2 Si–Si (2.39 to 2.43 Å) bonds per nm², for the two new faces together.", "The slab is bare and stoichiometric. A learned potential (PET-OMat) chose its cut and starting positions, from which r²SCAN relaxed it. A reconstruction may have been missed, and no other thickness was tried.", "The remaining notes are on the crystal's structure and ground state.", "r²SCAN puts Eu's filled 4f levels too high, which narrows the gap of a compound of divalent Eu or closes it, and its volume can be 5% too small.", "r²SCAN can choose the wrong magnetic order in a metal."], "caution": "The crystal's structure or ground state is in some doubt; see the notes after the results.", "values": {"surface_energy_J_per_m2": 0.71, "work_function_eV": 3.81, "tensile_surface_stress_averaged_over_directions_N_per_m": -0.6, "outer_atoms_move_out_from_slab_middle_A": {"Si": -0.49}, "moment_within_spheres_of_topmost_atoms_μB": {"Eu": 6.87}, "their_moment_within_spheres_in_the_crystal_μB": {"Eu": 6.84}}, "structure": {"cell": {"a": 4.424, "b": 10.255, "c": 11.62}, "sites": [["Eu", "4c", 0, 0.2225, 0.25], ["Si", "8f", 0, 0.0593, 0.6485], ["Si", "8f", 0, 0.2536, 0.5389], ["Si", "8f", 0, 0.4772, 0.6016]], "relaxed_in": "r²SCAN", "starting_structure": "a calculated one from the Materials Project", "slab": {"atoms": 42, "thickness_A": 12.2, "surface_cell": {"a": 5.58, "b": 11.62, "gamma": 90.0}}}, "ground_state": {"method": "r²SCAN", "program": "dft", "energy_above_hull_meV_per_atom": 146, "magnetic_order": "ferromagnetic", "kind_of_order_is_decided_in_this_method": false}, "notes_on_the_results": {"notes": ["Another cut of this face gives 0.78 J/m².", "The remaining notes are on the crystal's structure and ground state.", "The magnetic order is undecided, since the lowest states are too close to rank with confidence."]}, "run_times": {"this_property": ["The learned potential PET-OMat, first guess at the structure, which DFT may not use (14 atoms): 9 s on 4 vCPUs (Intel Xeon).", "The learned potential PET-OMat, screening and relaxations of candidate slabs, 3 runs (at most 96 atoms): from 29 s (1 face) to 4.8 min (14 faces) on 16 vCPUs (AMD EPYC), summing to 5.9 min.", "r²SCAN relaxation in a fixed cell, 5 runs (spin-polarised, cell with vacuum): from 47 s (14 atoms, 81 k-points, 7 steps) to 3.1 min (70 atoms, 16 k-points, 9 steps) on 16 vCPUs, summing to 9.7 min.", "r²SCAN single point, 9 runs (spin-polarised): from 24 s (14 atoms, 1,014 k-points) to 3.7 min (70 atoms, 30 k-points, cell with vacuum) on 16 vCPUs, summing to 12 min.", "Together these used 7.3 vCPU-hours.", "These runs were for 5 cuts of its faces together."]}}